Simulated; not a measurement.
{"material": "amorphous Ge₀.₅Ta₀.₅O₁.₃₇N₀.₅₉ on 4H-SiC", "family": "amorphous insulators on GaN and silicon carbide", "design": {"channel": "4H-SiC", "host": "Ta", "guest": "Ge", "share": 0.5, "nitrogen": 0.3}, "what": "one periodic stack of amorphous Ge₀.₅Ta₀.₅O₁.₃₇N₀.₅₉ and 4H-SiC(0001), with two interfaces", "formula": "Ta17C120Ge17H24N23O54Si120", "method": "Quenched from the melt with the learned potential PET-MAD, and partly relaxed in r²SCAN with the channel's inner planes held. The barriers use this stack's line-up, HSE06 edges for the channel, and dielectric-dependent PBE0 edges for the vibrating glass. The channel is two mirrored halves, whose backs are capped with hydrogen and face each other across a gap.", "check_against_measurements": {"summary": "Barriers for holes were compared with 18 photoemission values from three groups, mostly of simple oxides on GaN. A change of insulator within one group's values was 0.63 eV off, against 1.03 eV for predicting no change, but among the metal oxides alone it was hardly better than predicting no change. Barriers for electrons failed the same check (1.6 eV off, no better than no change), and oxynitrides, the interface's own dipole and the other properties are unchecked.", "properties": {"barrier for holes": {"bar": "missed, with an error in a change of 0.63 eV, where 0.5 was allowed and predicting no change gives 1.03", "least_change_taken_as_resolved": "0.65 eV"}}, "failed": {"barrier for electrons": "an error in a change of 1.63 eV, against a bar of 0.50 and 1.60 for predicting no change"}}, "known_limit": "Against 12 measured cases on GaN and SiC, ten of this method's conduction edges were within about 0.8 eV, as often high as low. MgO's was about 3 eV too low, and that of an oxide of Al and Ti 1.5 eV too high. So a change in the barrier for electrons between insulators was no better than predicting none.", "caveats": ["By our own rule, a cell is partly crystallised if its cations' strongest Bragg peak is over half a perfect crystal's. Glassy ones have 0.15 to 0.4 of it, and some lie between.", "The hybrid's gaps of these glasses can miss those of real films by about 2 eV either way. Silica's is 9.9 eV against a measured 8.9 (Afanas'ev and Stesmans, 2000), and MgO's barriers on GaN are 2.3 eV for holes and 0.1 for electrons, against a measured 1.2 and 2.8 (Supardan and colleagues, 2019)."], "quench_ps": 13.8, "partly_crystallised": false, "strongest_bragg_peak_of_the_cations": 0.258, "barriers_ev": {"electrons": 0.309, "holes": 1.114}, "r2scan_gap_at_one_k_point_ev": 2.335, "largest_force_left_ev_angstrom": 0.093, "structure_from_learned_potential": {"lattice_angstrom": [[9.228, 5.328, 0.0], [-9.228, 5.328, 0.0], [0.0, 0.0, 45.548]], "sites_fractional": [["Si", 0.9987, 0.5027, 0.6039], ["Si", 0.1665, 0.8369, 0.602], ["Si", 0.9993, 0.0004, 0.6009], ["Si", 0.1655, 0.3391, 0.6017], ["Si", 0.3356, 0.6714, 0.6031], ["Si", 0.3332, 0.1691, 0.6008], ["Si", 0.4966, 0.501, 0.6016], ["Si", 0.6678, 0.8359, 0.6007], ["Si", 0.4996, 0.0009, 0.6013], ["Si", 0.6622, 0.3308, 0.6017], ["Si", 0.8315, 0.6679, 0.6015], ["Si", 0.8348, 0.1702, 0.6015], ["C", 0.1672, 0.67, 0.5892], ["C", 0.3333, 0.0021, 0.5877], ["C", 0.165, 0.168, 0.5884], ["C", 0.3342, 0.5044, 0.5877], ["C", 0.501, 0.836, 0.5879], ["C", 0.4988, 0.3357, 0.588], ["C", 0.6642, 0.6666, 0.5879], ["C", 0.835, 0.0022, 0.5878], ["C", 0.6654, 0.1677, 0.5877], ["C", 0.8296, 0.4997, 0.589], ["C", 0.999, 0.834, 0.5876], ["C", 0.9991, 0.3371, 0.5878], ["Si", 0.1667, 0.6669, 0.5472], ["Si", 0.3333, 0.0001, 0.5463], ["Si", 0.1659, 0.1667, 0.5465], ["Si", 0.3336, 0.5012, 0.5465], ["Si", 0.4999, 0.8335, 0.5464], ["Si", 0.4999, 0.3338, 0.5463], ["Si", 0.6658, 0.6662, 0.5463], ["Si", 0.8339, 0.0006, 0.5462], ["Si", 0.6665, 0.1671, 0.5463], ["Si", 0.8327, 0.4996, 0.547], ["Si", 0.9999, 0.8332, 0.5462], ["Si", 0.9999, 0.3345, 0.5467], ["C", 0.1667, 0.5, 0.5327], ["C", 0.3333, 0.8333, 0.5327], ["C", 0.1667, 1.0, 0.5327], ["C", 0.3333, 0.3333, 0.5327], ["C", 0.5, 0.6667, 0.5327], ["C", 0.5, 0.1667, 0.5327], ["C", 0.6667, 0.5, 0.5327], ["C", 0.8333, 0.8333, 0.5327], ["C", 0.6667, 1.0, 0.5327], ["C", 0.8333, 0.3333, 0.5327], ["C", 0.0, 0.6667, 0.5327], ["C", 0.0, 0.1667, 0.5327], ["Si", 0.1667, 0.5, 0.4911], ["Si", 0.3333, 0.8333, 0.4911], ["Si", 0.1667, 1.0, 0.4911], ["Si", 0.3333, 0.3333, 0.4911], ["Si", 0.5, 0.6667, 0.4911], ["Si", 0.5, 0.1667, 0.4911], ["Si", 0.6667, 0.5, 0.4911], ["Si", 0.8333, 0.8333, 0.4911], ["Si", 0.6667, 1.0, 0.4911], ["Si", 0.8333, 0.3333, 0.4911], ["Si", 0.0, 0.6667, 0.4911], ["Si", 0.0, 0.1667, 0.4911], ["C", 0.1667, 0.6667, 0.4772], ["C", 0.3333, 0.0, 0.4772], ["C", 0.1667, 0.1667, 0.4772], ["C", 0.3333, 0.5, 0.4772], ["C", 0.5, 0.8333, 0.4772], ["C", 0.5, 0.3333, 0.4772], ["C", 0.6667, 0.6667, 0.4772], ["C", 0.8333, 0.0, 0.4772], ["C", 0.6667, 0.1667, 0.4772], ["C", 0.8333, 0.5, 0.4772], ["C", 0.0, 0.8333, 0.4772], ["C", 0.0, 0.3333, 0.4772], ["Si", 0.1667, 0.6667, 0.4358], ["Si", 0.3333, 0.0, 0.4358], ["Si", 0.1667, 0.1667, 0.4358], ["Si", 0.3333, 0.5, 0.4358], ["Si", 0.5, 0.8333, 0.4358], ["Si", 0.5, 0.3333, 0.4358], ["Si", 0.6667, 0.6667, 0.4358], ["Si", 0.8333, 0.0, 0.4358], ["Si", 0.6667, 0.1667, 0.4358], ["Si", 0.8333, 0.5, 0.4358], ["Si", 0.0, 0.8333, 0.4358], ["Si", 0.0, 0.3333, 0.4358], ["C", 1.0, 0.5, 0.4221], ["C", 0.1667, 0.8333, 0.4221], ["C", 0.0, 0.0, 0.4221], ["C", 0.1667, 0.3333, 0.4221], ["C", 0.3333, 0.6667, 0.4221], ["C", 0.3333, 0.1667, 0.4221], ["C", 0.5, 0.5, 0.4221], ["C", 0.6667, 0.8333, 0.4221], ["C", 0.5, 1.0, 0.4221], ["C", 0.6667, 0.3333, 0.4221], ["C", 0.8333, 0.6667, 0.4221], ["C", 0.8333, 0.1667, 0.4221], ["Si", 1.0, 0.5, 0.3805], ["Si", 0.1667, 0.8333, 0.3805], ["Si", 0.0, 0.0, 0.3805], ["Si", 0.1667, 0.3333, 0.3805], ["Si", 0.3333, 0.6667, 0.3805], ["Si", 0.3333, 0.1667, 0.3805], ["Si", 0.5, 0.5, 0.3805], ["Si", 0.6667, 0.8333, 0.3805], ["Si", 0.5, 1.0, 0.3805], ["Si", 0.6667, 0.3333, 0.3805], ["Si", 0.8333, 0.6667, 0.3805], ["Si", 0.8333, 0.1667, 0.3805], ["C", 0.1667, 0.6667, 0.3667], ["C", 0.3333, 0.0, 0.3667], ["C", 0.1667, 0.1667, 0.3667], ["C", 0.3333, 0.5, 0.3667], ["C", 0.5, 0.8333, 0.3667], ["C", 0.5, 0.3333, 0.3667], ["C", 0.6667, 0.6667, 0.3667], ["C", 0.8333, 0.0, 0.3667], ["C", 0.6667, 0.1667, 0.3667], ["C", 0.8333, 0.5, 0.3667], ["C", 0.0, 0.8333, 0.3667], ["C", 0.0, 0.3333, 0.3667], ["H", 0.1667, 0.6667, 0.3432], ["H", 0.3333, 0.0, 0.3432], ["H", 0.1667, 0.1667, 0.3432], ["H", 0.3333, 0.5, 0.3432], ["H", 0.5, 0.8333, 0.3432], ["H", 0.5, 0.3333, 0.3432], ["H", 0.6667, 0.6667, 0.3432], ["H", 0.8333, 0.0, 0.3432], ["H", 0.6667, 0.1667, 0.3432], ["H", 0.8333, 0.5, 0.3432], ["H", 0.0, 0.8333, 0.3432], ["H", 0.0, 0.3333, 0.3432], ["Si", 0.0002, 0.5014, 1.0], ["Si", 0.1654, 0.8363, 0.0017], ["Si", 0.9995, 0.0029, 0.0002], ["Si", 0.1676, 0.3428, 0.999], ["Si", 0.3377, 0.6761, 0.9998], ["Si", 0.3327, 0.1704, 0.9999], ["Si", 0.4994, 0.5047, 0.0005], ["Si", 0.6673, 0.8411, 0.9994], ["Si", 0.4998, 0.0038, 0.0009], ["Si", 0.6649, 0.338, 0.999], ["Si", 0.8327, 0.6706, 0.0012], ["Si", 0.8372, 0.1668, 0.9988], ["C", 0.1671, 0.669, 0.014], ["C", 0.3323, 0.0044, 0.0139], ["C", 0.1672, 0.173, 0.0127], ["C", 0.3337, 0.506, 0.0134], ["C", 0.5012, 0.8386, 0.015], ["C", 0.4987, 0.336, 0.0139], ["C", 0.6663, 0.6713, 0.0133], ["C", 0.8347, 0.0027, 0.0143], ["C", 0.6699, 0.1719, 0.0122], ["C", 0.8331, 0.5021, 0.0136], ["C", 0.9994, 0.8372, 0.0148], ["C", 0.9999, 0.3359, 0.0135], ["Si", 0.1669, 0.6668, 0.0553], ["Si", 0.3331, 0.0008, 0.0554], ["Si", 0.1668, 0.1681, 0.0548], ["Si", 0.3332, 0.501, 0.055], ["Si", 0.5003, 0.8341, 0.0556], ["Si", 0.4997, 0.3336, 0.0552], ["Si", 0.6666, 0.6678, 0.0551], ["Si", 0.8333, 0.0003, 0.0553], ["Si", 0.6678, 0.1678, 0.0546], ["Si", 0.8332, 0.4999, 0.0551], ["Si", 0.9996, 0.834, 0.0557], ["Si", 0.9999, 0.3336, 0.055], ["C", 0.1667, 0.5, 0.069], ["C", 0.3333, 0.8333, 0.069], ["C", 0.1667, 1.0, 0.069], ["C", 0.3333, 0.3333, 0.069], ["C", 0.5, 0.6667, 0.069], ["C", 0.5, 0.1667, 0.069], ["C", 0.6667, 0.5, 0.069], ["C", 0.8333, 0.8333, 0.069], ["C", 0.6667, 1.0, 0.069], ["C", 0.8333, 0.3333, 0.069], ["C", 0.0, 0.6667, 0.069], ["C", 0.0, 0.1667, 0.069], ["Si", 0.1667, 0.5, 0.1106], ["Si", 0.3333, 0.8333, 0.1106], ["Si", 0.1667, 1.0, 0.1106], ["Si", 0.3333, 0.3333, 0.1106], ["Si", 0.5, 0.6667, 0.1106], ["Si", 0.5, 0.1667, 0.1106], ["Si", 0.6667, 0.5, 0.1106], ["Si", 0.8333, 0.8333, 0.1106], ["Si", 0.6667, 1.0, 0.1106], ["Si", 0.8333, 0.3333, 0.1106], ["Si", 0.0, 0.6667, 0.1106], ["Si", 0.0, 0.1667, 0.1106], ["C", 0.1667, 0.6667, 0.1244], ["C", 0.3333, 0.0, 0.1244], ["C", 0.1667, 0.1667, 0.1244], ["C", 0.3333, 0.5, 0.1244], ["C", 0.5, 0.8333, 0.1244], ["C", 0.5, 0.3333, 0.1244], ["C", 0.6667, 0.6667, 0.1244], ["C", 0.8333, 0.0, 0.1244], ["C", 0.6667, 0.1667, 0.1244], ["C", 0.8333, 0.5, 0.1244], ["C", 0.0, 0.8333, 0.1244], ["C", 0.0, 0.3333, 0.1244], ["Si", 0.1667, 0.6667, 0.1658], ["Si", 0.3333, 0.0, 0.1658], ["Si", 0.1667, 0.1667, 0.1658], ["Si", 0.3333, 0.5, 0.1658], ["Si", 0.5, 0.8333, 0.1658], ["Si", 0.5, 0.3333, 0.1658], ["Si", 0.6667, 0.6667, 0.1658], ["Si", 0.8333, 0.0, 0.1658], ["Si", 0.6667, 0.1667, 0.1658], ["Si", 0.8333, 0.5, 0.1658], ["Si", 0.0, 0.8333, 0.1658], ["Si", 0.0, 0.3333, 0.1658], ["C", 1.0, 0.5, 0.1795], ["C", 0.1667, 0.8333, 0.1795], ["C", 0.0, 0.0, 0.1795], ["C", 0.1667, 0.3333, 0.1795], ["C", 0.3333, 0.6667, 0.1795], ["C", 0.3333, 0.1667, 0.1795], ["C", 0.5, 0.5, 0.1795], ["C", 0.6667, 0.8333, 0.1795], ["C", 0.5, 1.0, 0.1795], ["C", 0.6667, 0.3333, 0.1795], ["C", 0.8333, 0.6667, 0.1795], ["C", 0.8333, 0.1667, 0.1795], ["Si", 1.0, 0.5, 0.2211], ["Si", 0.1667, 0.8333, 0.2211], ["Si", 0.0, 0.0, 0.2211], ["Si", 0.1667, 0.3333, 0.2211], ["Si", 0.3333, 0.6667, 0.2211], ["Si", 0.3333, 0.1667, 0.2211], ["Si", 0.5, 0.5, 0.2211], ["Si", 0.6667, 0.8333, 0.2211], ["Si", 0.5, 1.0, 0.2211], ["Si", 0.6667, 0.3333, 0.2211], ["Si", 0.8333, 0.6667, 0.2211], ["Si", 0.8333, 0.1667, 0.2211], ["C", 0.1667, 0.6667, 0.235], ["C", 0.3333, 0.0, 0.235], ["C", 0.1667, 0.1667, 0.235], ["C", 0.3333, 0.5, 0.235], ["C", 0.5, 0.8333, 0.235], ["C", 0.5, 0.3333, 0.235], ["C", 0.6667, 0.6667, 0.235], ["C", 0.8333, 0.0, 0.235], ["C", 0.6667, 0.1667, 0.235], ["C", 0.8333, 0.5, 0.235], ["C", 0.0, 0.8333, 0.235], ["C", 0.0, 0.3333, 0.235], ["H", 0.1667, 0.6667, 0.2585], ["H", 0.3333, 0.0, 0.2585], ["H", 0.1667, 0.1667, 0.2585], ["H", 0.3333, 0.5, 0.2585], ["H", 0.5, 0.8333, 0.2585], ["H", 0.5, 0.3333, 0.2585], ["H", 0.6667, 0.6667, 0.2585], ["H", 0.8333, 0.0, 0.2585], ["H", 0.6667, 0.1667, 0.2585], ["H", 0.8333, 0.5, 0.2585], ["H", 0.0, 0.8333, 0.2585], ["H", 0.0, 0.3333, 0.2585], ["O", 0.811, 0.3172, 0.6897], ["O", 0.8596, 0.1606, 0.9635], ["Ge", 0.616, 0.3584, 0.7853], ["O", 0.1522, 0.4927, 0.6915], ["Ge", 0.8169, 0.82, 0.6565], ["O", 0.5476, 0.5477, 0.8501], ["Ta", 0.5644, 0.6997, 0.7698], ["O", 0.0016, 0.0069, 0.9643], ["Ta", 0.0865, 0.8355, 0.831], ["Ge", 0.2732, 0.0878, 0.9283], ["Ge", 0.5592, 0.4165, 0.7261], ["Ta", 0.2912, 0.496, 0.6653], ["O", 0.2616, 0.3118, 0.797], ["O", 0.1881, 0.7075, 0.7443], ["N", 0.4464, 0.2222, 0.9078], ["O", 0.1314, 0.1442, 0.7445], ["N", 0.9982, 0.2787, 0.913], ["Ge", 0.2367, 0.2686, 0.8856], ["N", 0.2532, 0.8023, 0.8111], ["O", 0.292, 0.9407, 0.9163], ["N", 0.3616, 0.2859, 0.8536], ["N", 0.1986, 0.5849, 0.9103], ["O", 0.6747, 0.3873, 0.7486], ["O", 0.6462, 0.3479, 0.9632], ["Ta", 0.5337, 0.3897, 0.9359], ["N", 0.8107, 0.8167, 0.6942], ["O", 0.3186, 0.3371, 0.6874], ["O", 0.6158, 0.9877, 0.6834], ["O", 0.9997, 0.9851, 0.6394], ["N", 0.5625, 0.5823, 0.7349], ["O", 0.5793, 0.01, 0.91], ["O", 0.1695, 0.8602, 0.638], ["N", 0.1847, 0.0161, 0.6946], ["O", 0.6296, 0.305, 0.6387], ["Ge", 0.2886, 0.8288, 0.772], ["O", 0.7295, 0.7849, 0.7935], ["N", 0.355, 0.6794, 0.6406], ["Ge", 0.3573, 0.5878, 0.893], ["O", 0.9136, 0.4458, 0.8886], ["O", 0.6816, 0.8387, 0.6368], ["O", 0.4265, 0.614, 0.8049], ["N", 0.0039, 0.5109, 0.9616], ["O", 0.5706, 0.2098, 0.8587], ["O", 0.4898, 0.4856, 0.6394], ["Ta", 0.4264, 0.7961, 0.8235], ["O", 0.6078, 0.513, 0.7965], ["Ta", 0.6584, 0.9356, 0.8773], ["Ta", 0.1798, 0.8256, 0.7124], ["N", 0.99, 0.5121, 0.6406], ["N", 0.9232, 0.6672, 0.8093], ["Ta", 0.6925, 0.1669, 0.6629], ["O", 0.5151, 0.7466, 0.9052], ["O", 0.2557, 0.9889, 0.8579], ["N", 0.6611, 0.8596, 0.9625], ["O", 0.651, 0.8149, 0.8462], ["O", 0.1497, 0.8304, 0.9659], ["O", 0.7466, 0.5064, 0.8495], ["Ge", 0.4773, 0.3302, 0.6576], ["O", 0.9923, 0.4344, 0.8358], ["O", 0.5836, 0.3765, 0.6895], ["Ta", 0.9608, 0.3106, 0.8701], ["O", 0.3918, 0.2606, 0.737], ["O", 0.3523, 0.697, 0.9641], ["Ge", 0.1785, 0.0119, 0.6554], ["N", 0.4596, 0.8972, 0.8622], ["Ta", 0.7406, 0.6853, 0.8286], ["Ge", 0.4613, 0.8357, 0.6659], ["Ta", 0.3306, 0.4283, 0.8317], ["Ge", 0.0922, 0.4368, 0.9376], ["Ta", 0.9462, 0.0943, 0.9326], ["O", 0.8138, 0.9688, 0.905], ["O", 0.6655, 0.499, 0.9075], ["Ge", 0.8747, 0.4921, 0.8235], ["O", 0.4978, 0.4995, 0.9647], ["N", 0.3803, 0.4347, 0.9042], ["Ge", 0.6375, 0.7466, 0.7095], ["O", 0.4465, 0.8068, 0.7761], ["O", 0.8287, 0.6816, 0.6374], ["O", 0.3399, 0.1797, 0.9631], ["N", 0.0107, 0.6794, 0.6969], ["O", 0.9114, 0.8315, 0.8476], ["N", 0.3319, 0.1702, 0.6393], ["N", 0.135, 0.1187, 0.9123], ["Ta", 0.2533, 0.1449, 0.7772], ["O", 0.3382, 0.6109, 0.8538], ["O", 0.6379, 0.8471, 0.7409], ["Ta", 0.5129, 0.8586, 0.9422], ["Ta", 0.9825, 0.5009, 0.6803], ["O", 0.2655, 0.9685, 0.754], ["Ge", 0.9976, 0.6752, 0.9505], ["Ta", 0.5547, 0.3892, 0.8714], ["O", 0.0999, 0.7103, 0.8595], ["Ta", 0.412, 0.0292, 0.8812], ["O", 0.4889, 0.9978, 0.9655], ["O", 0.1653, 0.3585, 0.9628], ["O", 0.4444, 0.2043, 0.791], ["O", 0.5677, 0.0025, 0.812], ["O", 0.9992, 0.7104, 0.9139], ["O", 0.503, 0.9992, 0.6378], ["Ge", 0.2384, 0.1865, 0.7125], ["O", 0.8425, 0.6698, 0.9652], ["N", 0.7824, 0.1351, 0.8573], ["N", 0.1794, 0.3644, 0.638], ["N", 0.1472, 0.3263, 0.858], ["Ge", 0.0644, 0.6213, 0.8921], ["N", 0.7409, 0.3218, 0.8058], ["O", 0.4781, 0.6946, 0.6878], ["Ge", 0.668, 0.1645, 0.8303], ["N", 0.8239, 0.167, 0.6384], ["O", 0.3279, 0.8446, 0.6885], ["O", 0.1365, 0.0003, 0.8036]]}, "structure_after_r2scan": {"lattice_angstrom": [[9.228, 5.328, 0.0], [-9.228, 5.328, 0.0], [0.0, 0.0, 45.548]], "sites_fractional": [["Si", 0.9986, 0.4995, 0.6035], ["Si", 0.1661, 0.8332, 0.6016], ["Si", 0.9987, 0.9965, 0.6008], ["Si", 0.1657, 0.3352, 0.6017], ["Si", 0.3361, 0.6672, 0.6033], ["Si", 0.332, 0.1645, 0.6005], ["Si", 0.4975, 0.4973, 0.6016], ["Si", 0.6677, 0.8324, 0.6008], ["Si", 0.4996, 0.9979, 0.6015], ["Si", 0.6634, 0.3276, 0.6008], ["Si", 0.8318, 0.665, 0.6012], ["Si", 0.8347, 0.1664, 0.6015], ["C", 0.1677, 0.6667, 0.5892], ["C", 0.3334, 0.9988, 0.5876], ["C", 0.1645, 0.1647, 0.5883], ["C", 0.3346, 0.5007, 0.5878], ["C", 0.501, 0.833, 0.5881], ["C", 0.4988, 0.332, 0.5878], ["C", 0.664, 0.6635, 0.5879], ["C", 0.8347, 0.9988, 0.5877], ["C", 0.6657, 0.1644, 0.5874], ["C", 0.83, 0.4972, 0.5887], ["C", 0.999, 0.8311, 0.5874], ["C", 0.9994, 0.3338, 0.5878], ["Si", 0.167, 0.6665, 0.5472], ["Si", 0.3334, 0.9995, 0.5463], ["Si", 0.1657, 0.166, 0.5465], ["Si", 0.3338, 0.5007, 0.5466], ["Si", 0.4999, 0.833, 0.5466], ["Si", 0.4997, 0.3332, 0.5462], ["Si", 0.6655, 0.6656, 0.5463], ["Si", 0.834, 0.0, 0.5463], ["Si", 0.6665, 0.1663, 0.5462], ["Si", 0.8328, 0.4992, 0.5468], ["Si", 0.9998, 0.8328, 0.5462], ["Si", 0.9999, 0.3338, 0.5467], ["C", 0.1667, 0.5, 0.5327], ["C", 0.3333, 0.8333, 0.5327], ["C", 0.1667, 1.0, 0.5327], ["C", 0.3333, 0.3333, 0.5327], ["C", 0.5, 0.6667, 0.5327], ["C", 0.5, 0.1667, 0.5327], ["C", 0.6667, 0.5, 0.5327], ["C", 0.8333, 0.8333, 0.5327], ["C", 0.6667, 1.0, 0.5327], ["C", 0.8333, 0.3333, 0.5327], ["C", 0.0, 0.6667, 0.5327], ["C", 0.0, 0.1667, 0.5327], ["Si", 0.1667, 0.5, 0.4911], ["Si", 0.3333, 0.8333, 0.4911], ["Si", 0.1667, 1.0, 0.4911], ["Si", 0.3333, 0.3333, 0.4911], ["Si", 0.5, 0.6667, 0.4911], ["Si", 0.5, 0.1667, 0.4911], ["Si", 0.6667, 0.5, 0.4911], ["Si", 0.8333, 0.8333, 0.4911], ["Si", 0.6667, 1.0, 0.4911], ["Si", 0.8333, 0.3333, 0.4911], ["Si", 0.0, 0.6667, 0.4911], ["Si", 0.0, 0.1667, 0.4911], ["C", 0.1667, 0.6667, 0.4772], ["C", 0.3333, 0.0, 0.4772], ["C", 0.1667, 0.1667, 0.4772], ["C", 0.3333, 0.5, 0.4772], ["C", 0.5, 0.8333, 0.4772], ["C", 0.5, 0.3333, 0.4772], ["C", 0.6667, 0.6667, 0.4772], ["C", 0.8333, 0.0, 0.4772], ["C", 0.6667, 0.1667, 0.4772], ["C", 0.8333, 0.5, 0.4772], ["C", 0.0, 0.8333, 0.4772], ["C", 0.0, 0.3333, 0.4772], ["Si", 0.1667, 0.6667, 0.4358], ["Si", 0.3333, 0.0, 0.4358], ["Si", 0.1667, 0.1667, 0.4358], ["Si", 0.3333, 0.5, 0.4358], ["Si", 0.5, 0.8333, 0.4358], ["Si", 0.5, 0.3333, 0.4358], ["Si", 0.6667, 0.6667, 0.4358], ["Si", 0.8333, 0.0, 0.4358], ["Si", 0.6667, 0.1667, 0.4358], ["Si", 0.8333, 0.5, 0.4358], ["Si", 0.0, 0.8333, 0.4358], ["Si", 0.0, 0.3333, 0.4358], ["C", 1.0, 0.5, 0.4221], ["C", 0.1667, 0.8333, 0.4221], ["C", 0.0, 0.0, 0.4221], ["C", 0.1667, 0.3333, 0.4221], ["C", 0.3333, 0.6667, 0.4221], ["C", 0.3333, 0.1667, 0.4221], ["C", 0.5, 0.5, 0.4221], ["C", 0.6667, 0.8333, 0.4221], ["C", 0.5, 1.0, 0.4221], ["C", 0.6667, 0.3333, 0.4221], ["C", 0.8333, 0.6667, 0.4221], ["C", 0.8333, 0.1667, 0.4221], ["Si", 1.0, 0.5, 0.3805], ["Si", 0.1667, 0.8333, 0.3805], ["Si", 0.0, 0.0, 0.3805], ["Si", 0.1667, 0.3333, 0.3805], ["Si", 0.3333, 0.6667, 0.3805], ["Si", 0.3333, 0.1667, 0.3805], ["Si", 0.5, 0.5, 0.3805], ["Si", 0.6667, 0.8333, 0.3805], ["Si", 0.5, 1.0, 0.3805], ["Si", 0.6667, 0.3333, 0.3805], ["Si", 0.8333, 0.6667, 0.3805], ["Si", 0.8333, 0.1667, 0.3805], ["C", 0.1667, 0.6667, 0.3667], ["C", 0.3333, 0.0, 0.3667], ["C", 0.1667, 0.1667, 0.3667], ["C", 0.3333, 0.5, 0.3667], ["C", 0.5, 0.8333, 0.3667], ["C", 0.5, 0.3333, 0.3667], ["C", 0.6667, 0.6667, 0.3667], ["C", 0.8333, 0.0, 0.3667], ["C", 0.6667, 0.1667, 0.3667], ["C", 0.8333, 0.5, 0.3667], ["C", 0.0, 0.8333, 0.3667], ["C", 0.0, 0.3333, 0.3667], ["H", 0.1667, 0.6667, 0.3432], ["H", 0.3333, 0.0, 0.3432], ["H", 0.1667, 0.1667, 0.3432], ["H", 0.3333, 0.5, 0.3432], ["H", 0.5, 0.8333, 0.3432], ["H", 0.5, 0.3333, 0.3432], ["H", 0.6667, 0.6667, 0.3432], ["H", 0.8333, 0.0, 0.3432], ["H", 0.6667, 0.1667, 0.3432], ["H", 0.8333, 0.5, 0.3432], ["H", 0.0, 0.8333, 0.3432], ["H", 0.0, 0.3333, 0.3432], ["Si", 1.0, 0.4969, 0.0001], ["Si", 0.1646, 0.8324, 0.0013], ["Si", 0.9996, 0.9989, 0.001], ["Si", 0.1678, 0.338, 0.9996], ["Si", 0.3373, 0.6713, 0.0002], ["Si", 0.3327, 0.1663, 0.9999], ["Si", 0.4992, 0.5, 0.0], ["Si", 0.6684, 0.8376, 0.9994], ["Si", 0.4995, 0.9999, 0.0005], ["Si", 0.665, 0.3344, 0.9991], ["Si", 0.8332, 0.667, 0.0007], ["Si", 0.8375, 0.1635, 0.9991], ["C", 0.167, 0.6659, 0.0138], ["C", 0.3321, 0.0004, 0.0135], ["C", 0.1678, 0.1693, 0.0128], ["C", 0.3343, 0.5023, 0.0134], ["C", 0.5014, 0.8355, 0.0148], ["C", 0.4987, 0.3325, 0.0138], ["C", 0.6664, 0.6676, 0.0129], ["C", 0.8346, 0.9995, 0.0146], ["C", 0.6695, 0.1683, 0.012], ["C", 0.8331, 0.4989, 0.0135], ["C", 0.9993, 0.8333, 0.0148], ["C", 0.0001, 0.3325, 0.0137], ["Si", 0.1668, 0.6664, 0.0552], ["Si", 0.3329, 0.0, 0.0553], ["Si", 0.167, 0.1675, 0.0549], ["Si", 0.3335, 0.5005, 0.0551], ["Si", 0.5004, 0.8336, 0.0555], ["Si", 0.4996, 0.333, 0.0552], ["Si", 0.6666, 0.6671, 0.0549], ["Si", 0.8332, 0.9997, 0.0554], ["Si", 0.6677, 0.1671, 0.0545], ["Si", 0.8331, 0.4994, 0.0551], ["Si", 0.9995, 0.8332, 0.0557], ["Si", 0.9998, 0.3331, 0.0551], ["C", 0.1667, 0.5, 0.069], ["C", 0.3333, 0.8333, 0.069], ["C", 0.1667, 1.0, 0.069], ["C", 0.3333, 0.3333, 0.069], ["C", 0.5, 0.6667, 0.069], ["C", 0.5, 0.1667, 0.069], ["C", 0.6667, 0.5, 0.069], ["C", 0.8333, 0.8333, 0.069], ["C", 0.6667, 1.0, 0.069], ["C", 0.8333, 0.3333, 0.069], ["C", 0.0, 0.6667, 0.069], ["C", 0.0, 0.1667, 0.069], ["Si", 0.1667, 0.5, 0.1106], ["Si", 0.3333, 0.8333, 0.1106], ["Si", 0.1667, 1.0, 0.1106], ["Si", 0.3333, 0.3333, 0.1106], ["Si", 0.5, 0.6667, 0.1106], ["Si", 0.5, 0.1667, 0.1106], ["Si", 0.6667, 0.5, 0.1106], ["Si", 0.8333, 0.8333, 0.1106], ["Si", 0.6667, 1.0, 0.1106], ["Si", 0.8333, 0.3333, 0.1106], ["Si", 0.0, 0.6667, 0.1106], ["Si", 0.0, 0.1667, 0.1106], ["C", 0.1667, 0.6667, 0.1244], ["C", 0.3333, 0.0, 0.1244], ["C", 0.1667, 0.1667, 0.1244], ["C", 0.3333, 0.5, 0.1244], ["C", 0.5, 0.8333, 0.1244], ["C", 0.5, 0.3333, 0.1244], ["C", 0.6667, 0.6667, 0.1244], ["C", 0.8333, 0.0, 0.1244], ["C", 0.6667, 0.1667, 0.1244], ["C", 0.8333, 0.5, 0.1244], ["C", 0.0, 0.8333, 0.1244], ["C", 0.0, 0.3333, 0.1244], ["Si", 0.1667, 0.6667, 0.1658], ["Si", 0.3333, 0.0, 0.1658], ["Si", 0.1667, 0.1667, 0.1658], ["Si", 0.3333, 0.5, 0.1658], ["Si", 0.5, 0.8333, 0.1658], ["Si", 0.5, 0.3333, 0.1658], ["Si", 0.6667, 0.6667, 0.1658], ["Si", 0.8333, 0.0, 0.1658], ["Si", 0.6667, 0.1667, 0.1658], ["Si", 0.8333, 0.5, 0.1658], ["Si", 0.0, 0.8333, 0.1658], ["Si", 0.0, 0.3333, 0.1658], ["C", 1.0, 0.5, 0.1795], ["C", 0.1667, 0.8333, 0.1795], ["C", 0.0, 0.0, 0.1795], ["C", 0.1667, 0.3333, 0.1795], ["C", 0.3333, 0.6667, 0.1795], ["C", 0.3333, 0.1667, 0.1795], ["C", 0.5, 0.5, 0.1795], ["C", 0.6667, 0.8333, 0.1795], ["C", 0.5, 1.0, 0.1795], ["C", 0.6667, 0.3333, 0.1795], ["C", 0.8333, 0.6667, 0.1795], ["C", 0.8333, 0.1667, 0.1795], ["Si", 1.0, 0.5, 0.2211], ["Si", 0.1667, 0.8333, 0.2211], ["Si", 0.0, 0.0, 0.2211], ["Si", 0.1667, 0.3333, 0.2211], ["Si", 0.3333, 0.6667, 0.2211], ["Si", 0.3333, 0.1667, 0.2211], ["Si", 0.5, 0.5, 0.2211], ["Si", 0.6667, 0.8333, 0.2211], ["Si", 0.5, 1.0, 0.2211], ["Si", 0.6667, 0.3333, 0.2211], ["Si", 0.8333, 0.6667, 0.2211], ["Si", 0.8333, 0.1667, 0.2211], ["C", 0.1667, 0.6667, 0.235], ["C", 0.3333, 0.0, 0.235], ["C", 0.1667, 0.1667, 0.235], ["C", 0.3333, 0.5, 0.235], ["C", 0.5, 0.8333, 0.235], ["C", 0.5, 0.3333, 0.235], ["C", 0.6667, 0.6667, 0.235], ["C", 0.8333, 0.0, 0.235], ["C", 0.6667, 0.1667, 0.235], ["C", 0.8333, 0.5, 0.235], ["C", 0.0, 0.8333, 0.235], ["C", 0.0, 0.3333, 0.235], ["H", 0.1667, 0.6667, 0.2585], ["H", 0.3333, 0.0, 0.2585], ["H", 0.1667, 0.1667, 0.2585], ["H", 0.3333, 0.5, 0.2585], ["H", 0.5, 0.8333, 0.2585], ["H", 0.5, 0.3333, 0.2585], ["H", 0.6667, 0.6667, 0.2585], ["H", 0.8333, 0.0, 0.2585], ["H", 0.6667, 0.1667, 0.2585], ["H", 0.8333, 0.5, 0.2585], ["H", 0.0, 0.8333, 0.2585], ["H", 0.0, 0.3333, 0.2585], ["O", 0.8107, 0.3095, 0.6896], ["O", 0.8615, 0.1557, 0.9637], ["Ge", 0.6191, 0.3329, 0.7839], ["O", 0.1501, 0.4804, 0.6915], ["Ge", 0.8167, 0.8134, 0.6562], ["O", 0.5464, 0.5121, 0.848], ["Ta", 0.5674, 0.6694, 0.7705], ["O", 0.0005, 0.9966, 0.9651], ["Ta", 0.0912, 0.8152, 0.8322], ["Ge", 0.2722, 0.0677, 0.9287], ["Ge", 0.5571, 0.3913, 0.7256], ["Ta", 0.2917, 0.4839, 0.6661], ["O", 0.2646, 0.2872, 0.798], ["O", 0.1853, 0.6865, 0.7425], ["N", 0.4459, 0.2005, 0.908], ["O", 0.1313, 0.1231, 0.7458], ["N", 0.9968, 0.2607, 0.9137], ["Ge", 0.2313, 0.2448, 0.8868], ["N", 0.2486, 0.7732, 0.8097], ["O", 0.2929, 0.9214, 0.9165], ["N", 0.3562, 0.2596, 0.8555], ["N", 0.1951, 0.5647, 0.9106], ["O", 0.6736, 0.3575, 0.7469], ["O", 0.6469, 0.341, 0.963], ["Ta", 0.5273, 0.3733, 0.936], ["N", 0.8138, 0.8086, 0.6939], ["O", 0.3129, 0.3266, 0.6892], ["O", 0.6185, 0.9768, 0.6832], ["O", 0.9992, 0.9795, 0.6393], ["N", 0.5658, 0.5596, 0.7337], ["O", 0.5747, 0.9913, 0.909], ["O", 0.1687, 0.8541, 0.6376], ["N", 0.183, 0.0042, 0.6944], ["O", 0.6313, 0.2985, 0.6378], ["Ge", 0.2879, 0.8017, 0.7707], ["O", 0.7313, 0.7603, 0.7947], ["N", 0.3579, 0.6701, 0.641], ["Ge", 0.3553, 0.5674, 0.8945], ["O", 0.9096, 0.4209, 0.888], ["O", 0.6816, 0.8333, 0.6369], ["O", 0.4276, 0.5877, 0.8057], ["N", 0.0031, 0.5022, 0.9614], ["O", 0.5665, 0.1813, 0.8578], ["O", 0.4924, 0.4775, 0.6395], ["Ta", 0.4176, 0.7667, 0.8228], ["O", 0.6158, 0.4928, 0.7937], ["Ta", 0.6582, 0.9074, 0.8767], ["Ta", 0.1797, 0.8132, 0.7119], ["N", 0.9889, 0.5053, 0.64], ["N", 0.9233, 0.6409, 0.81], ["Ta", 0.691, 0.1569, 0.6631], ["O", 0.5133, 0.728, 0.9062], ["O", 0.2577, 0.9585, 0.8581], ["N", 0.6666, 0.8569, 0.9621], ["O", 0.6667, 0.784, 0.8492], ["O", 0.1474, 0.8241, 0.9653], ["O", 0.7457, 0.475, 0.8489], ["Ge", 0.4823, 0.3193, 0.6558], ["O", 0.9895, 0.4024, 0.8358], ["O", 0.5736, 0.3454, 0.689], ["Ta", 0.9556, 0.2827, 0.8706], ["O", 0.3899, 0.2387, 0.7371], ["O", 0.3533, 0.6885, 0.9641], ["Ge", 0.1781, 0.0046, 0.6553], ["N", 0.4646, 0.8734, 0.861], ["Ta", 0.7471, 0.6572, 0.8282], ["Ge", 0.4637, 0.8241, 0.6664], ["Ta", 0.3277, 0.4015, 0.833], ["Ge", 0.0874, 0.4199, 0.9385], ["Ta", 0.9392, 0.0759, 0.9339], ["O", 0.8121, 0.9521, 0.9052], ["O", 0.6599, 0.4736, 0.9066], ["Ge", 0.8756, 0.4637, 0.8231], ["O", 0.4963, 0.4894, 0.9641], ["N", 0.3745, 0.4127, 0.9056], ["Ge", 0.6404, 0.7277, 0.7098], ["O", 0.439, 0.7686, 0.7753], ["O", 0.829, 0.6765, 0.637], ["O", 0.3417, 0.1718, 0.9626], ["N", 0.0126, 0.6703, 0.6954], ["O", 0.9198, 0.809, 0.8477], ["N", 0.3296, 0.1641, 0.639], ["N", 0.1307, 0.0966, 0.9135], ["Ta", 0.2548, 0.1211, 0.7775], ["O", 0.3401, 0.5856, 0.8546], ["O", 0.644, 0.8207, 0.7426], ["Ta", 0.5125, 0.8478, 0.9427], ["Ta", 0.9827, 0.4899, 0.6796], ["O", 0.2693, 0.9476, 0.754], ["Ge", 0.9973, 0.6658, 0.95], ["Ta", 0.5558, 0.3599, 0.8713], ["O", 0.1035, 0.6804, 0.8588], ["Ta", 0.4179, 0.0058, 0.8822], ["O", 0.4888, 0.9893, 0.9649], ["O", 0.1665, 0.3494, 0.9633], ["O", 0.4472, 0.181, 0.7903], ["O", 0.5649, 0.9707, 0.8104], ["O", 0.9966, 0.6909, 0.9128], ["O", 0.5028, 0.9957, 0.638], ["Ge", 0.2353, 0.1725, 0.7131], ["O", 0.8443, 0.6644, 0.9647], ["N", 0.7785, 0.1066, 0.8563], ["N", 0.1814, 0.3579, 0.6382], ["N", 0.1419, 0.2997, 0.8588], ["Ge", 0.0603, 0.5969, 0.8919], ["N", 0.7406, 0.2942, 0.8049], ["O", 0.4811, 0.6833, 0.6884], ["Ge", 0.6662, 0.1342, 0.829], ["N", 0.8222, 0.1607, 0.6383], ["O", 0.3305, 0.8366, 0.6884], ["O", 0.1394, 0.9743, 0.8038]]}, "definitions": "The barrier for holes is the channel's valence edge less the insulator's, and that for electrons is the insulator's conduction edge less the channel's. By our own rule, the glass's valence edge passes over one filled level for every 20 anions, which in oxides usually puts it 0.2 to 0.7 eV under the highest, and with nitrogen can put it further. Its conduction edge passes over up to as many empty levels that are spread over fewer than ten atoms.", "run_times": ["r²SCAN and HSE06 on the channel's crystal (8 atoms): 8 s on 16 vCPUs (Intel Xeon).", "melt, quench and vibrations of the glass with PET-MAD, 6 runs (107 atoms): 2,219 to 2,381 s each on 4 vCPUs (AMD EPYC).", "r²SCAN relaxation of the glass in the DFT code, 6 runs (107 atoms): 186 to 744 s each on 16 vCPUs (AMD EPYC, Intel Xeon).", "levels of the glass in the DFT code, once with HSE06 and twice with dielectric-dependent PBE0, 6 runs (107 atoms): 331 to 685 s each on 16 vCPUs (AMD EPYC, Intel Xeon).", "melt and quench of the insulator on the channel with PET-MAD, 10 runs (279 atoms): 1,032 to 4,275 s each on 16 vCPUs (AMD EPYC, Intel Xeon).", "r²SCAN relaxation of the stack in the DFT code, 10 runs (375 atoms): 176 to 463 s each on 16 vCPUs (AMD EPYC, Intel Xeon)."]}